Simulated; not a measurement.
{"formula": "CaAg2NpS4", "space_group": "I-4m2", "property": "band gap", "method": {"name": "HSE06, without phonons or spin–orbit coupling", "program": "dft", "known_error": "We have no test on such magnets, and in our tests on four magnetic dioxides of actinides HSE06 missed the measured gap by 0.3 eV on average."}, "notes": ["HSE06 with spin–orbit coupling isn't set up here for magnets.", "Spin–orbit coupling, which is left out, splits a partly filled f shell, and may change this gap markedly.", "Coordinates of k are in the reciprocal axes of the conventional cell.", "The remaining notes are on the crystal's structure and ground state.", "A partly filled 5f shell has several states in r²SCAN, and a calculation can end in one that is up to 0.1 eV per atom above the lowest, with another gap and another ranking of the magnetic orders.", "The ground state's moments on neptunium are the spins alone, without the orbital moments that spin–orbit coupling brings. The real moments on neptunium, and their order, may be quite different, or they may vanish.", "r²SCAN puts the filled 5f levels of neptunium too high and the empty ones too low, so the real gap may be much wider than r²SCAN's.", "The ground state's two gaps alone don't show whether spin–orbit coupling has inverted the bands.", "r²SCAN can choose the wrong magnetic order, or give one to a crystal that really has none."], "caution": "Some of these results are doubtful; see the notes after them.", "values": {"band_gap_eV": 0.61, "gap_type": "direct", "valence_top_at": "zone-boundary point k = (0.5, 0.5, 0)", "conduction_bottom_at": "zone-boundary point k = (0.5, 0.5, 0)", "least_direct_gap_eV": 0.61, "band_gap_with_spin_orbit_eV": null}, "structure": {"cell": {"a": 5.455, "c": 11.819}, "sites": [["Ag", "2a", 0, 0, 0], ["Ag", "2c", 0, 0.5, 0.25], ["Ca", "2b", 0, 0, 0.5], ["Np", "2d", 0, 0.5, 0.75], ["S", "4e", 0, 0, 0.2607], ["S", "4f", 0, 0.5, 0.5241]], "relaxed_in": "r²SCAN", "starting_structure": "a calculated one from the Alexandria database"}, "ground_state": {"method": "r²SCAN", "program": "dft", "energy_above_hull_meV_per_atom": 23, "band_gap_eV": 0.25, "band_gap_with_spin_orbit_eV": 0.15, "magnetic_order": "ferromagnetic"}, "notes_on_the_results": {"notes": ["Both edges belong to the majority spin.", "The valence bands are as high at a point near k = (0.5, 0.5, 0.5), to within 0.01 eV.", "HSE06's state is the lower of two that were found with the d or f orbitals filled differently, by 64 meV per atom."]}, "run_times": {"this_property": ["HSE06 single point with band energies, 3 runs (8 atoms, 75 k-points, spin-polarised): from 2.6 min (bands at 3 k-points) to 8.6 min (bands at 7 k-points) on 16 vCPUs (Intel Xeon), summing to 17 min.", "PBEsol+U single point, 2 runs (8 atoms, 16 k-points, spin-polarised): 8 to 18 s each on 4 vCPUs (Intel Xeon).", "PBEsol+U search for the lowest filling of the orbitals (8 atoms, 16 k-points, spin-polarised, light settings): 42 s on 4 vCPUs (Intel Xeon).", "Together these used 4.6 vCPU-hours."]}}